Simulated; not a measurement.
{"formula": "Y3Ag2Ga9", "space_group": "Immm", "property": "relaxed structure and formation energy", "method": {"name": "r²SCAN", "program": "dft", "known_error": "On alloys and other crystals with few anions or none in our tests, it missed measured formation enthalpies by 0.05 eV per atom and volumes by 1.5% on average. Its competing phases and elements may have used any of our builds. Put on one zero, their energies agreed within 0.13 meV per atom in nine of ten, but about one magnetic run in fifty ended in another state."}, "notes": ["The hull is built from a list of measured and predicted phases of these elements, in the same method. Most of those were relaxed by a learned potential and then loosely by DFT, which in a few left the potential's cell as it was.", "In our tests the cohesive energies of 22 transition metals missed by 0.4 eV per atom on average, and a compound carries its elements' errors in proportion.", "The states at the Fermi level are averaged over about 0.1 eV.", "A label such as Y1 counts that element's sites, in the structure's order.", "The formation energy is relative to hcp Y (ferromagnetic in r²SCAN, unlike the real metal; the moments lower that metal by about 40 meV per Y atom), fcc Ag and α-Ga.", "Our list of phases has no other structure of this formula, so none was compared."], "structure": {"cell": {"a": 4.206, "b": 9.999, "c": 12.57}, "sites": [["Y", "2a", 0, 0, 0], ["Y", "4i", 0, 0, 0.3188], ["Ag", "4h", 0, 0.221, 0.5], ["Ga", "2d", 0.5, 0, 0.5], ["Ga", "8l", 0, 0.275, 0.14], ["Ga", "8l", 0, 0.3752, 0.3341]], "relaxed_in": "r²SCAN", "before_relaxation": {"source": "a calculated one from the Alexandria database", "space_group": "Immm", "cell": {"a": 4.241, "b": 10.159, "c": 12.598}, "sites": [["Y", "2a", 0, 0, 0], ["Y", "4i", 0, 0, 0.3171], ["Ag", "4h", 0, 0.2173, 0.5], ["Ga", "2d", 0.5, 0, 0.5], ["Ga", "8l", 0, 0.2753, 0.1412], ["Ga", "8l", 0, 0.376, 0.3356]]}}, "values": {"formation_energy_eV_per_atom": -0.495, "energy_above_hull_meV_per_atom": 16, "cohesive_energy_eV_per_atom": 3.61, "band_gap_eV": 0.0, "states_at_fermi_level_per_eV_per_atom": 0.41, "unenhanced_sommerfeld_coefficient_mJ_per_K2_per_mol_of_atoms": 0.97, "density_g_per_cm3": 6.97, "volume_Å3_per_atom": 18.88, "magnetic_order": "none", "dimensions_of_bonding": 3, "is_polar": false, "nearest_neighbours_Å": {"Ga–Ga": 2.5, "Ag–Ga": 2.59, "Y–Ga": 3.1}, "neighbours": {"Y1": "12 Ga (8 at 3.21 and 4 at 3.26 Å) and 4 Ag at 3.49 Å", "Y2": "12 Ga (10 at 3.10 to 3.12 and 2 at 3.55 Å) and 2 Ag at 3.17 Å", "Ag": "8 Ga (2 at 2.59, 4 at 2.74 and 2 at 3.05 Å) and 4 Y (2 at 3.17 and 2 at 3.49 Å)", "Ga1": "4 Ga at 2.86 Å, 4 Ag at 3.05 Å and 4 Y at 3.10 Å [cuboctahedron]", "Ga2": "4 Ga (2 at 2.61, 1 at 2.64 and 1 at 2.86 Å), 2 Ag at 2.74 Å and 4 Y (2 at 3.12, 1 at 3.26 and 1 at 3.55 Å) [3 more Ga at 3.51 to 3.52 Å]", "Ga3": "4 Ga (1 at 2.50, 2 at 2.61 and 1 at 2.64 Å), 1 Ag at 2.59 Å and 4 Y (2 at 3.11 and 2 at 3.21 Å)"}, "lowest_mixture_of_other_formulas": [{"formula": "YAgGa3", "space_group": "I-4m2", "share_of_atoms": 0.714, "formation_energy_eV_per_atom": -0.479, "structure_is_by_analogy": true}, {"formula": "Y3Ga8", "space_group": "C2/m", "share_of_atoms": 0.236, "formation_energy_eV_per_atom": -0.64, "structure_is_by_analogy": true}, {"formula": "YGa6", "space_group": "P4/nbm", "share_of_atoms": 0.05, "formation_energy_eV_per_atom": -0.345, "structure_is_from": "the Materials Project"}], "energy_above_that_mixture_meV_per_atom": 16}, "notes_on_the_results": {"notes": ["DFT reaches this structure both by itself and after a learned potential has taken the relaxation's first steps. No distortion of lower symmetry was looked for, except any that an order of spins or orbitals brings, so the crystal may be unstable against one.", "No lower state came from starting with parallel or opposed spins."]}, "run_times": {"relaxation_and_ground_state": ["The learned potential PET-MAD, first guess at the structure, which DFT may not use (14 atoms): 13 s on 4 vCPUs (Intel Xeon).", "r²SCAN single point, 5 runs (14 atoms): from 10 s (135 k-points, light settings) to 20 s (40 k-points, spin-polarised) on 4 vCPUs (AMD EPYC), summing to 68 s.", "r²SCAN single point, 10 runs: from 9 s (14 atoms, 135 k-points, spin-polarised, light settings) to 31 s (28 atoms, 90 k-points, spin-polarised, light settings) on 16 vCPUs (AMD EPYC), summing to 2.7 min.", "r²SCAN relaxation, 3 runs (14 atoms): from 9 s (81 k-points, 4 steps) to 29 s (324 k-points, 5 steps) on 16 vCPUs (AMD EPYC), summing to 55 s.", "r²SCAN single point with band energies (14 atoms, 160 k-points, bands at 135 k-points): 16 s on 16 vCPUs (AMD EPYC).", "Together these used 68 vCPU-minutes."]}}